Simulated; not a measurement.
{"formula": "Co3CuSb12", "space_group": "R-3", "property": "plasma frequency and Fermi velocity", "method": {"name": "r²SCAN", "program": "The DFT code and BoltzTraP2 26.3.1", "known_error": "In our tests on 28 metals, its plasma frequencies missed the measured ones by 13% in the median and were mostly too high, most of all in the magnets Fe and FeSn, at 1.7 and 2.6 times the measured."}, "notes": ["BoltzTraP2 interpolated the bands from 239 irreducible k-points. The sums over the Fermi surface are at 300 K, without spin–orbit coupling. The plasma frequency is Drude's, unscreened. All electrons are taken to have one mean free path λ, which isn't calculated. Correlations that make electrons heavier are left out.", "The remaining notes are on the crystal's structure and ground state.", "r²SCAN puts the magnetic metals Cr, Fe and Co too low in energy beside many of their compounds, so one that has been made can seem unstable, most of all where that element is among its competing phases."], "values": {"plasma_frequency_eV": 2.19, "rms_fermi_velocity_1e5_m_per_s": 4.04, "resistivity_times_mean_free_path_1e-16_ohm_m2": 43.4, "lowest_plasma_frequency_eV": 2.02, "highest_plasma_frequency_eV": 2.26, "resistivity_times_mean_free_path_along_best_axis_1e-16_ohm_m2": 40.0, "resistivity_times_mean_free_path_along_worst_axis_1e-16_ohm_m2": 52.3}, "structure": {"cell": {"a": 12.978, "c": 7.873}, "sites": [["Co", "9d", 0.5, 0, 0.5], ["Cu", "3b", 0, 0, 0.5], ["Sb", "18f", 0.0058, 0.1769, 0.3264], ["Sb", "18f", 0.0577, 0.7833, 0.1168]], "relaxed_in": "r²SCAN", "starting_structure": "a calculated one, made by putting other elements into a structure from the Materials Project or the Crystallography Open Database and relaxing it with the learned potential PET-OMat"}, "ground_state": {"method": "r²SCAN", "program": "dft", "energy_above_hull_meV_per_atom": 45, "magnetic_order": "none"}, "notes_on_the_results": {"notes": ["The plasma frequency is 2.26 eV in the ab plane and 2.02 along c, with a root mean square of 2.19. On their own k-mesh, these sums have 0.27 states per eV and atom at the Fermi level.", "The resistivity times λ is 40.0 × 10⁻¹⁶ Ω m² in the ab plane and 52.3 along c, with a harmonic mean of 43.4."]}, "run_times": {"this_property": ["r²SCAN single point with band energies, 5 runs (16 atoms, 5×5×5 k-mesh): from 15 s (bands at 40 k-points) to 81 s (bands at 320 k-points) on 16 vCPUs, summing to 3.6 min.", "BoltzTraP2, band interpolation and Boltzmann transport, 3 runs (16 atoms, 6 bands): from 4 s (40 irreducible k-points) to 4 s (239 irreducible k-points) on 4 vCPUs (AMD EPYC), summing to 12 s.", "Together these used 58 vCPU-minutes."]}}